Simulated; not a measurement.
{"material": "amorphous Ni₆₄Al₂₀P₁₆", "nominal_atomic_percent": {"Al": 20.0, "Ni": 64.0, "P": 16.0}, "how_its_cells_were_made": "The learned potential PET-MAD-S 1.6 cooled 6 melts of about 100 atoms (starting temperature 1600 to 1900 K) at 18 to 21 K/ps, with its pressure corrected to DFT's, to 45% of their starting temperature, and then to 300 K in a few ps. VASP, in r²SCAN at one k-point, without spin, then relaxed each glass's atoms and volume at 0 K. So fast a quench leaves more disorder than a real glass has, and the composition may really crystallise or unmix.", "cell": "Number 4 of 6. One cell's values scatter about the glass's.", "atoms_in_the_cell": {"Al": 20, "Ni": 64, "P": 16}, "structure": {"method": "A learned potential's quench, relaxed in r²SCAN by VASP.", "cubic_cell_side_angstrom": 10.482, "positions_angstrom": {"Al": [[8.03, 0.22, 6.24], [4.76, 0.82, 0.04], [2.81, 2.73, 3.7], [0.33, 3.89, 3.22], [2.23, 6.86, 0.85], [7.18, 7.84, 1.5], [8.2, 4.63, 7.04], [2.78, 0.48, 1.92], [5.28, 6.32, 5.93], [4.5, 8.46, 0.02], [0.93, 10.32, 9.09], [4.48, 6.11, 8.87], [6.64, 2.37, 7.03], [9.8, 5.38, 9.16], [6.89, 4.75, 9.43], [2.94, 3.73, 7.58], [1.78, 5.09, 4.97], [9.15, 8.36, 5.37], [8.6, 6.22, 3.25], [5.09, 8.59, 4.14]], "Ni": [[4.92, 4.16, 3.06], [6.68, 9.54, 10.14], [10.17, 9.3, 0.43], [2.98, 6.06, 6.87], [0.63, 9.53, 4.84], [5.38, 4.3, 7.52], [9.78, 5.09, 5.09], [9.82, 1.32, 0.07], [6.66, 1.54, 1.4], [3.51, 8.31, 2.36], [7.43, 4.05, 2.28], [3.58, 6.45, 4.21], [6.33, 0.14, 7.95], [3.62, 8.22, 5.97], [8.44, 5.69, 0.73], [9.53, 8.46, 2.79], [1.02, 2.91, 5.57], [3.51, 10.17, 8.88], [6.65, 4.24, 5.19], [7.36, 8.57, 3.79], [6.3, 2.42, 9.46], [2.13, 9.81, 6.9], [5.11, 8.33, 8.08], [10.31, 0.58, 6.74], [2.29, 9.24, 0.28], [3.6, 1.66, 5.93], [4.36, 1.86, 8.19], [5.93, 5.52, 1.06], [6.86, 6.47, 7.67], [8.98, 0.1, 4.0], [0.71, 6.52, 3.11], [4.86, 1.27, 3.17], [8.16, 10.17, 1.54], [0.84, 1.31, 3.56], [0.64, 7.51, 9.71], [0.81, 7.18, 5.6], [2.12, 5.42, 9.22], [8.84, 10.06, 8.76], [3.67, 2.67, 1.46], [9.13, 2.23, 2.42], [8.89, 2.59, 6.03], [8.75, 7.57, 9.6], [0.45, 5.11, 0.89], [1.06, 2.55, 1.45], [8.67, 3.02, 8.95], [6.15, 6.36, 3.41], [0.59, 3.31, 9.52], [2.79, 7.86, 8.72], [1.25, 9.22, 2.46], [0.63, 4.74, 7.16], [2.48, 1.56, 10.09], [3.13, 10.19, 4.22], [7.22, 1.95, 4.33], [4.3, 3.87, 9.77], [6.4, 7.11, 9.89], [2.5, 4.84, 2.41], [5.5, 9.73, 1.88], [0.04, 8.74, 7.48], [9.35, 6.67, 7.19], [7.64, 6.53, 5.38], [3.96, 4.26, 5.42], [5.68, 0.35, 5.37], [6.67, 8.63, 6.18], [1.85, 1.63, 7.74]], "P": [[7.76, 0.97, 10.02], [7.35, 8.52, 8.26], [2.34, 3.89, 0.27], [8.53, 3.64, 4.07], [6.89, 0.16, 3.26], [10.42, 2.66, 7.57], [9.32, 3.54, 0.64], [1.62, 0.86, 5.49], [4.38, 10.12, 6.91], [5.67, 3.37, 1.0], [10.03, 7.17, 1.15], [1.1, 6.83, 7.72], [10.24, 0.28, 2.03], [5.19, 2.65, 4.79], [4.24, 6.22, 2.17], [2.17, 8.14, 4.18]]}}, "density": {"method": "The volume that VASP's r²SCAN gave after the learned potential's quench.", "known_error": "Against 31 measured amorphous metals it was 3% high on average, and its root-mean-square error in a change was 9%.", "g_per_cm3": 6.91}, "resistivity": {"method": "Calculated by the Kubo–Greenwood formula, in r²SCAN without spin, by our plane-wave PAW DFT code, at 500 eV on a shifted 3×3×3 mesh. The formula's delta function is broadened to a half-width of 0.1 eV at 1/e of its height. The conductivity is averaged over the axes. The structure is VASP's relaxed one, with no thermal motion, so the temperature enters only by the Fermi function. Spin–orbit coupling, localisation beyond the cell, and a real sample's impurities, voids and surfaces are left out.", "known_error": "It narrowly missed our bar on 93 measured amorphous metals with under 40% of Mn, Fe and Co. It was about 10% low on average, and the root-mean-square error of the logarithm was 26% (32% among films), against 53% for one constant. By a split made afterwards, the 71 that are based on transition metals give 21% against 28%, with 83% of clearly different pairs in the right order, where our bar is 85%. All ten that measure over 300 µΩ cm came out at 0.4 to 0.7 of that. Only one of the 93 held nitrogen, and none was a boride or phosphide of an early transition metal.", "at_300_k_microohm_cm": 138.0, "at_other_broadenings_microohm_cm": {"0.05 eV": 146.0, "0.2 eV": 137.0, "0.4 eV": 146.0}, "notes_on_the_results": {"cautions": ["Among the checked alloys that were calculated at 100 to 200 µΩ cm, one constant did as well as this method (22%), so a small difference from another such alloy may not be real."]}}, "density_of_states": {"method": "Our sums over the same levels, in r²SCAN without spin, by our plane-wave PAW DFT code, each broadened by exp(−x²/s²) with s = 0.15 eV, and counting both spins.", "known_error": "It wasn't checked against measurements. A measured Sommerfeld coefficient is larger than the bare one, by the electrons' coupling to vibrations and spins.", "at_the_fermi_level_per_ev_and_atom": 0.49}, "run_times": ["r²SCAN ground state and Kubo–Greenwood sums in our DFT code (100 atoms): 176 s on 16 vCPUs (AMD EPYC)."]}